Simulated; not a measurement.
{"formula": "Mg3Si6As8", "space_group": "P4_332", "property": "refractive index and optical absorption", "method": {"name": "r²SCAN by independent particles, moved to HSE06's gap, without excitons, local fields, phonons or spin–orbit coupling", "program": "dft", "known_error": "In our tests on 54 crystals with direct gaps over 1.2 eV, it missed the refractive index measured below the gap by 3% on average, while Abbe numbers were about a quarter too high, and absorption near the edge was often only half the measured."}, "notes": ["The onsets share the error of HSE06's gap. In our tests on 150 semiconductors to which it gave 1 to 4 eV, HSE06 missed the measured gap by 0.3 eV on average, and was up to about 1 eV too narrow in ionic ones.", "Coordinates of k are in the reciprocal axes of the conventional cell.", "The remaining notes are on the crystal's structure and ground state.", "The gap in r²SCAN is typically 20 to 30% too narrow, by our tests."], "caution": "Some of these results are doubtful; see the notes after them.", "structure": {"cell": {"a": 11.657}, "sites": [["Mg", "4a", 0.125, 0.125, 0.125], ["Mg", "8c", 0.4893, 0.4893, 0.4893], ["Si", "24e", 0.051, 0.3208, 0.4184], ["As", "8c", 0.3554, 0.3554, 0.3554], ["As", "24e", 0.111, 0.1345, 0.3721]], "relaxed_in": "r²SCAN", "starting_structure": "a calculated one from the Open Quantum Materials Database"}, "values": {"refractive_index_at_long_wavelengths": 3.01, "electronic_permittivity": 9.05, "refractive_index_at_589_nm": 3.44, "abbe_number": null, "onset_of_direct_absorption_at_1_per_μm_eV": 2.37, "onset_above_band_gap_eV": 0.01, "onset_of_direct_absorption_at_10_per_μm_eV": 2.57, "direct_absorption_at_589_nm_per_μm": 0, "efficiency_of_an_ideal_solar_cell_0.5_μm_thick_by_direct_absorption_percent": 14.9}, "ground_state": {"method": "r²SCAN", "program": "dft", "energy_above_hull_meV_per_atom": 0, "magnetic_order": "none"}, "notes_on_the_results": {"notes": ["Every transition is moved up by 0.35 eV, which makes the least direct gap 2.36 eV, as in HSE06. That is also its band gap.", "The transition across r²SCAN's least direct gap, at a point near k = (0.42, 0.42, 0.41), is weak: its Kane energy 2|p|²/m is 0.42 eV, as a mean over polarisations. That is summed over the 2 transitions within about 0.03 eV of the lowest. The first transition at that point whose mean Kane energy is 1 eV or more lies 0.09 eV higher.", "Up to 9 eV, the mean ε₂, smoothed by 0.1 eV, has a peak of 17 at 4.8 eV.", "The index rises by 0.5889 from 656 to 486 nm, for an Abbe number of 4.1, which doesn't count, since the crystal absorbs at or near those wavelengths.", "Sunlight (AM1.5G) offers 8.1 mA/cm² above the band gap of 2.36 eV, of which a film 500 nm thick on a mirror, with no reflection at its front, absorbs 7.9. With only the radiative loss of a perfect absorber with that gap, a film's efficiency would be 14.9%."]}, "run_times": {"this_property": ["HSE06 single point with band energies (68 atoms, 4 k-points, bands at 3 k-points): 1.9 min on 32 vCPUs (Intel Xeon).", "r²SCAN single point with independent-particle optics (68 atoms, 3×3×3 k-mesh, 639 bands, k·p interpolation between the k-points): 3.8 min on 16 vCPUs (Intel Xeon).", "r²SCAN single point with independent-particle optics (68 atoms, 3×3×3 k-mesh, 1 k-point for the optics, 113 empty bands): 75 s on 16 vCPUs (AMD EPYC).", "Together these used 2.4 vCPU-hours."]}}